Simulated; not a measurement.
{"material": "Pm-3m FeNi₃(111) on P-62m TaN(10-10)", "family": "joints between two conductors", "design": {"substrate": "TaN", "film": "FeNi3", "fit": 1}, "method": "One abrupt interface between two stoichiometric slabs in vacuum, at 0 K, with the film strained to the substrate. Indices are on the axes of each space group's standard setting. Each crystal was relaxed beforehand in r²SCAN+rVV10 in VASP. The learned potential PET-MAD ranked its faces and endings, and with D3 chose the arrangement, and but for magnetic metals and some other magnets set the film's thinning and inner displacements and each slab's far face, which DFT holds as they are. r²SCAN+rVV10 in our DFT code (PAW, 480 eV, dipole correction) relaxed up to 6 Å on each side of the interface, and the same atoms of each slab alone, for up to three pairs of endings. The values are those of the pair whose joined cell has the lowest energy in that DFT, once their unlike far faces are allowed for. The joined cells have the same atoms, and what one far face costs more than another is taken from single points of the same method, on slabs as wide as one repeat of the ending, which have those far faces, as the potential relaxed them, under the same top.", "check_against_measurements": {"summary": "The works were compared with published values for 30 pairs. The 6 pairs of solid elements, whose values rest on estimated surface energies, were 0.27 J/m² off (root mean square), but the 24 of a metal on a carbide, nitride or boride, mostly measured as liquid drops and then raised by 28% (the median by which the solid metals' calculated surface energies exceed their liquids' measured surface tensions), were 1.3 J/m² too high on average, and their differences hardly beat predicting none (1.15 against 1.26 J/m²). The work functions of 41 faces, nearly all of elements, were 0.31 eV off, and 0.11 eV too low on average. Works between other compounds, and the distance, are unchecked. About a fifth of the library was added after this comparison: most of its magnets, ordered alloys and semimetals, every crystal of over 24 atoms, and those with Pr, Nd or a noble gas.", "properties": {"work of separation": {"bar": "missed, with an error in a change of 1.18 J/m², against a bar of 0.45 and 1.44 for predicting no change", "least_change_taken_as_resolved": "1.45 J/m²"}, "contact potential": {"bar": "missed, with an error in a change of 0.41 eV, against a bar of 0.30 and 0.82 for predicting no change", "least_change_taken_as_resolved": "0.45 eV"}}}, "warnings": ["Nothing tests how far the two crystals would react in time, or whether this interface could be grown. Other faces, endings or oxygen contents can give very different values."], "caution": "Some of these results are doubtful; see the notes after them.", "substrate": {"formula": "TaN", "space_group": "P-62m", "lattice_lengths_A": [5.193, 5.193, 2.905], "face": "(10-10)", "cells_in_the_ending": 1, "outer_planes_before_relaxing": "TaN, TaN at 1.4 Å, TaN at 3.0 Å", "on_the_relaxed_bare_face": "each element's outermost atom lies at a depth of 0.0 Å for Ta and 0.1 Å for N", "bare_work_function_eV": 4.63}, "film": {"formula": "FeNi3", "space_group": "Pm-3m", "lattice_lengths_A": [3.505, 3.505, 3.505], "face": "(111)", "cells_in_the_ending": 1, "outer_planes_before_relaxing": "FeNi₃, FeNi₃ at 2.0 Å", "on_the_relaxed_bare_face": "each element's outermost atom lies at a depth of 0.0 Å for Fe and 0.0 Å for Ni", "note": "The lattice lengths are the unstrained crystal's, and the bare levels the strained film's.", "bare_work_function_eV": 5.04}, "fit": "2 cells of FeNi₃(111) on 3 of TaN(10-10), with [10-1] along [1-210], in 45.3 Å² and 102 atoms; the film is strained by +4.8% and +1.5% in the plane and −3.5% along its normal", "values": {"work_of_separation_J_per_m2": 3.69, "shortest_distance_across_A": 2.04, "contact_potential_eV": 0.41}, "standard_errors": {}, "definitions": {"work_of_separation_J_per_m2": "The energy to part the interface into two relaxed slabs, with the film still strained.", "shortest_distance_across_A": "The shortest distance between an atom of the substrate and one of the film.", "contact_potential_eV": "The film's work function less the substrate's, on the bare faces that join."}, "search": ["the learned potential PET-MAD, with D3's dispersion, relaxed 30 placings of 3 pairs of endings, and has a work of separation of 3.99 J/m² for this one", "TaN ends, before relaxing and in one cell of its face, in TaN, TaN at 1.4 Å, TaN at 3.0 Å", "FeNi₃ ends, before relaxing and in one cell of its face, in FeNi₃, FeNi₃ at 2.0 Å", "the potential has no spin, and was given Cr in place of Fe", "in the search, ferromagnetic FeNi₃ kept its bulk's structure throughout"], "other_endings": ["in the same DFT with TaN ending in TaN, TaN at 1.8 Å, which ranks 0.41 J/m² behind: contact potential +0.32 eV and work of separation 3.71 J/m², with a bare work function of 4.71 eV for TaN and Ni–N nearest across (its joined cell's furthest atom, of Ni, moved 0.45 Å)", "in the same DFT with TaN ending in TaN, TaN at 1.6 Å, TaN at 2.9 Å, which ranks 0.48 J/m² behind: contact potential +1.22 eV and work of separation 3.83 J/m², with a bare work function of 3.82 eV for TaN and Ni–N nearest across (its joined cell's furthest atom, of Ni, moved 0.61 Å)"], "bonding": "shortest distance across 2.04 Å (Ni–N, the film's atom first); contacts within 1.17 times their covalent radii and 0.7 Å of both atoms' shortest: Ni–N 4.4 per nm² at 2.04–2.07 Å, Fe–N 2.2 per nm² at 2.14 Å, Ni–Ta 15.5 per nm² at 2.37–3.07 Å, Fe–Ta 2.2 per nm² at 2.58 Å", "structure": {"cell_A": [[0.0, 5.193, 0.0], [-8.715, 0.0, 0.0], [0.0, 0.0, 38.4]], "symbols": "Ta N Ta N N Ta Ta N Ta N N Ta Ta N Ta N N Ta Ta N Ta N N Ta Ta N Ta N N Ta Ta N Ta N N Ta Ta N Ta N N Ta Ta N Ta N N Ta Ta N Ta N N Ta Fe Ni Ni Ni Fe Ni Ni Ni Fe Ni Ni Ni Fe Ni Ni Ni Fe Ni Ni Ni Fe Ni Ni Ni Fe Ni Ni Ni Fe Ni Ni Ni Fe Ni Ni Ni Fe Ni Ni Ni Fe Ni Ni Ni Fe Ni Ni Ni", "substrate_atoms": 54, "positions_from_the_learned_potential_A": [[-5.8, 2.65, 7.27], [-5.81, 4.53, 7.41], [-4.35, 5.16, 8.77], [-5.81, 1.63, 8.99], [-5.81, 4.2, 10.08], [-4.35, 2.61, 10.3], [-5.81, 0.01, 11.82], [-5.81, 2.03, 11.8], [-4.36, 2.6, 13.31], [-5.81, 4.17, 13.58], [-5.81, 1.6, 14.58], [-4.36, 0.0, 14.81], [-5.81, 2.59, 16.36], [-5.81, 4.63, 16.27], [-4.36, 5.16, 17.8], [-5.81, 1.48, 18.11], [-5.8, 4.08, 18.9], [-4.35, 2.62, 19.19], [-2.9, 2.65, 7.27], [-2.9, 4.53, 7.41], [-1.45, 5.16, 8.77], [-2.9, 1.63, 8.99], [-2.9, 4.2, 10.08], [-1.45, 2.61, 10.3], [-2.9, 0.01, 11.82], [-2.9, 2.03, 11.8], [-1.45, 2.6, 13.31], [-2.9, 4.17, 13.58], [-2.9, 1.59, 14.57], [-1.45, 5.18, 14.82], [-2.9, 2.58, 16.35], [-2.9, 4.61, 16.29], [-1.46, 5.14, 17.83], [-2.9, 1.5, 18.12], [-2.91, 4.13, 19.01], [-1.43, 2.59, 19.2], [-8.71, 2.65, 7.27], [-8.71, 4.53, 7.41], [-7.26, 5.16, 8.77], [-8.71, 1.63, 8.99], [-8.71, 4.2, 10.08], [-7.26, 2.61, 10.3], [-8.71, 0.01, 11.82], [-8.71, 2.03, 11.8], [-7.26, 2.6, 13.31], [0.0, 4.17, 13.58], [-0.0, 1.58, 14.56], [-7.27, 5.19, 14.81], [-0.0, 2.56, 16.34], [-0.01, 4.59, 16.32], [-7.26, 5.14, 17.81], [-0.0, 1.48, 18.11], [-0.03, 4.13, 19.12], [-7.28, 2.6, 19.17], [-3.16, 4.22, 31.13], [-0.99, 0.33, 31.13], [-3.16, 1.63, 31.13], [-0.99, 2.92, 31.13], [-1.71, 1.63, 29.17], [-3.89, 0.33, 29.17], [-1.71, 4.22, 29.17], [-3.89, 2.92, 29.17], [-4.62, 1.63, 27.22], [-2.44, 2.92, 27.22], [-4.62, 4.22, 27.22], [-2.44, 0.33, 27.22], [-3.16, 4.22, 25.27], [-0.99, 0.33, 25.27], [-3.16, 1.63, 25.27], [-0.99, 2.92, 25.27], [-1.71, 1.63, 23.31], [-3.89, 0.33, 23.31], [-1.71, 4.22, 23.31], [-3.89, 2.92, 23.31], [-4.62, 1.63, 21.36], [-2.44, 2.92, 21.36], [-0.26, 1.63, 21.36], [-2.44, 0.33, 21.36], [-7.52, 1.63, 31.13], [-5.34, 2.92, 31.13], [-7.52, 4.22, 31.13], [-5.34, 0.33, 31.13], [-6.07, 4.22, 29.17], [-8.25, 2.92, 29.17], [-6.07, 1.63, 29.17], [-8.25, 0.33, 29.17], [-0.26, 4.22, 27.22], [-6.8, 0.33, 27.22], [-0.26, 1.63, 27.22], [-6.8, 2.92, 27.22], [-7.52, 1.63, 25.27], [-5.34, 2.92, 25.27], [-7.52, 4.22, 25.27], [-5.34, 0.33, 25.27], [-6.07, 4.22, 23.31], [-8.25, 2.92, 23.31], [-6.07, 1.63, 23.31], [-8.25, 0.33, 23.31], [-0.26, 4.22, 21.36], [-6.8, 0.33, 21.36], [-4.62, 4.22, 21.36], [-6.8, 2.92, 21.36]], "relaxed_positions_A": [[-5.8, 2.65, 7.27], [-5.81, 4.53, 7.41], [-4.35, 5.16, 8.77], [-5.81, 1.63, 8.99], [-5.81, 4.2, 10.08], [-4.35, 2.61, 10.3], [-5.81, 0.01, 11.82], [-5.81, 2.03, 11.8], [-4.36, 2.6, 13.31], [-5.81, 4.17, 13.58], [-5.82, 1.59, 14.54], [-4.37, 0.02, 14.81], [-5.83, 2.64, 16.3], [-5.83, 4.68, 16.32], [-4.39, 5.29, 17.82], [-5.82, 1.65, 18.09], [-5.89, 4.33, 19.09], [-4.4, 2.78, 19.25], [-2.9, 2.65, 7.27], [-2.9, 4.53, 7.41], [-1.45, 5.16, 8.77], [-2.9, 1.63, 8.99], [-2.9, 4.2, 10.08], [-1.45, 2.61, 10.3], [-2.9, 0.01, 11.82], [-2.9, 2.03, 11.8], [-1.45, 2.6, 13.31], [-2.9, 4.17, 13.58], [-2.91, 1.59, 14.54], [-1.46, 5.21, 14.81], [-2.93, 2.63, 16.3], [-2.93, 4.68, 16.31], [-1.49, 5.25, 17.81], [-2.96, 1.65, 18.08], [-2.91, 4.32, 19.08], [-1.48, 2.69, 19.19], [-8.71, 2.65, 7.27], [-8.71, 4.53, 7.41], [-7.26, 5.16, 8.77], [-8.71, 1.63, 8.99], [-8.71, 4.2, 10.08], [-7.26, 2.61, 10.3], [-8.71, 0.01, 11.82], [-8.71, 2.03, 11.8], [-7.26, 2.6, 13.31], [0.0, 4.17, 13.58], [-0.01, 1.59, 14.54], [-7.27, 5.21, 14.81], [-0.02, 2.62, 16.3], [-0.02, 4.66, 16.31], [-7.29, 5.26, 17.81], [-0.03, 1.59, 18.07], [-0.04, 4.21, 19.04], [-7.31, 2.69, 19.2], [-3.19, 4.1, 31.15], [-1.01, 0.21, 31.15], [-3.19, 1.51, 31.15], [-1.01, 2.81, 31.15], [-1.74, 1.51, 29.2], [-3.92, 0.21, 29.2], [-1.74, 4.1, 29.2], [-3.92, 2.81, 29.2], [-4.64, 1.51, 27.25], [-2.47, 2.81, 27.25], [-4.64, 4.1, 27.25], [-2.47, 0.21, 27.25], [-3.13, 4.1, 25.28], [-0.97, 0.2, 25.23], [-3.14, 1.51, 25.28], [-0.98, 2.81, 25.22], [-1.66, 1.42, 23.2], [-3.8, 0.17, 23.35], [-1.65, 4.1, 23.18], [-3.85, 2.8, 23.37], [-4.48, 1.36, 21.4], [-2.45, 2.68, 21.38], [-0.13, 1.59, 21.2], [-2.42, 0.04, 20.84], [-7.55, 1.51, 31.15], [-5.37, 2.81, 31.15], [-7.55, 4.1, 31.15], [-5.37, 0.21, 31.15], [-6.1, 4.1, 29.2], [-8.28, 2.81, 29.2], [-6.1, 1.51, 29.2], [-8.28, 0.21, 29.2], [-0.29, 4.1, 27.25], [-6.82, 0.21, 27.25], [-0.29, 1.51, 27.25], [-6.82, 2.81, 27.25], [-7.53, 1.52, 25.25], [-5.35, 2.81, 25.27], [-7.52, 4.12, 25.25], [-5.32, 0.2, 25.29], [-6.05, 4.14, 23.26], [-8.2, 2.82, 23.23], [-6.02, 1.43, 23.33], [-8.19, 0.21, 23.18], [-0.12, 4.24, 21.18], [-6.55, 0.07, 20.81], [-4.49, 4.03, 21.46], [-6.55, 2.66, 21.43]], "largest_force_eV_per_A": 0.036}, "notes_on_the_results": {"warnings": ["The comparison with measurements ranked the pairs of endings by their works of separation less the learned potential's costs of cutting their faces, and wasn't repeated with this ranking."]}, "run_times": ["structure search with the learned potential PET-MAD and D3 (102 atoms): 184 s on 16 vCPUs (AMD EPYC).", "r²SCAN+rVV10 relaxation of a slab in our DFT code, 7 runs (48 to 102 atoms): 49 to 3,036 s each on 16 vCPUs (AMD EPYC).", "r²SCAN+rVV10 single point of a slab in our DFT code, 6 runs (48 to 102 atoms): 20 to 3,275 s each on 16 vCPUs (AMD EPYC).", "r²SCAN+rVV10 single point of a slab in our DFT code (102 atoms): 20,438 s on 16 vCPUs (AMD EPYC).", "r²SCAN+rVV10 single points of two or three slabs that differ in their far faces, for the ranking, in our DFT code, 2 runs (18 to 24 atoms): 92 to 161 s each on 16 vCPUs (Intel Xeon)."]}